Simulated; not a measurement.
{"formula": "BaMgZn2F8", "space_group": "P-1", "property": "elastic stiffness", "method": {"name": "r²SCAN, from the stresses under strains of about 1% with the atoms relaxed, at 0 K", "program": "dft", "known_error": "In our tests of r²SCAN on semiconductors and insulators without moments, the bulk modulus was typically 6% from the measured one (167 crystals), and the shear modulus 4%, mostly too high (57)."}, "notes": ["The constants are the independent ones, in Voigt's notation, with x along a and y in the plane of a and b.", "The first three moduli are a polycrystal's, as Hill's means of Reuss's and Voigt's bounds, and they give the sound speeds and the Debye temperature. The hydrostatic bulk modulus is a single crystal's, in the limit of zero pressure. The minimum conductivity is Cahill's estimate of what vibrations alone would carry in the same solid fully disordered, at high temperature, and isn't the crystal's.", "An elastically stable crystal can still have unstable vibrations.", "The remaining notes are on the crystal's structure and ground state.", "The gap of a halide in r²SCAN is typically 25 to 35% too narrow, by our tests."], "structure": {"cell": {"a": 4.52, "b": 4.879, "c": 7.727, "alpha": 94.3, "beta": 92.53, "gamma": 93.65}, "sites": [["Ba", "1a", 0, 0, 0], ["Mg", "1b", 0, 0, 0.5], ["Zn", "2i", 0.4742, 0.5419, 0.6881], ["F", "2i", 0.1463, 0.2304, 0.3188], ["F", "2i", 0.1914, 0.2309, 0.7086], ["F", "2i", 0.3257, 0.7304, 0.4844], ["F", "2i", 0.4443, 0.7246, 0.9149]], "relaxed_in": "r²SCAN", "starting_structure": "a calculated one from the Alexandria database"}, "values": {"bulk_modulus_GPa": 54.8, "shear_modulus_GPa": 25.0, "young_modulus_GPa": 65.2, "poisson_ratio": 0.3, "elastically_stable": true, "elastic_constants_GPa": {"C11": 82.6, "C12": 46.0, "C13": 46.0, "C22": 90.7, "C23": 43.6, "C33": 95.2, "C44": 25.0, "C55": 29.1, "C66": 40.0, "C14": 4.4, "C15": -16.0, "C16": 7.8, "C24": 13.4, "C25": 0.4, "C26": 16.7, "C34": 13.5, "C35": -4.5, "C36": 8.3, "C45": 7.0, "C46": 6.5, "C56": 5.0}, "density_g_per_cm3": 4.36, "hydrostatic_bulk_modulus_GPa": 49.7, "bulk_modulus_bounds_GPa": [49.7, 60.0], "shear_modulus_bounds_GPa": [22.4, 27.7], "universal_anisotropy_index": 1.4, "bulk_over_shear_modulus": 2.19, "young_moduli_along_x_y_z_GPa": [43.9, 54.4, 61.8], "linear_compressibilities_along_x_y_z_per_TPa": [7.73, 6.48, 5.89], "longitudinal_sound_speed_km_per_s": 4.5, "transverse_sound_speed_km_per_s": 2.4, "mean_sound_speed_km_per_s": 2.68, "debye_temperature_K": 330, "minimum_lattice_thermal_conductivity_W_per_m_K": 0.89}, "ground_state": {"method": "r²SCAN", "program": "dft", "energy_above_hull_meV_per_atom": 97, "magnetic_order": "none"}, "run_times": {"this_property": ["r²SCAN relaxation in a fixed cell for the elastic constants, 13 runs (12 atoms, 112 k-points): from 9 s (4 steps) to 39 s (2 steps) on 16 vCPUs, summing to 3.5 min."]}}